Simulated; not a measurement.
{"formula": "Tl2NiRh3F12", "space_group": "R-3m", "property": "electric field gradients and quadrupole couplings", "method": {"name": "r²SCAN+U (U = 2.4 eV on Ni)", "program": "our DFT code", "known_error": "In our tests on 74 crystals, none a known magnet or with a U, 83 quadrupole couplings lay typically 10% from the measured ones, but small ones can be far off, and in four salts with nearly degenerate d orbitals Fe's Mössbauer splittings were mostly 1.6 to 3 times too large."}, "notes": ["The gradients are for atoms at rest. Vzz is the tensor's principal value of largest size. A coupling is the size of eQVzz/h, for the isotope's tabulated quadrupole moment Q (Stone, IAEA, INDC(NDS)-0833, 2021). A site's number counts its element's sites in the structure's order.", "Spin–orbit coupling is left out, which can move the gradients at and beside Tl. In our tests it moved some heavy elements' by next to nothing, and Bi's in Bi₂Se₃ by over half.", "The gradient at Ni is less sure than the known error says. In our repeats of gradients over 0.3 × 10²¹ V/m² that passed our other checks, our DFT code's and VASP's sizes differed by over a quarter at 17 of 48 sites of Ni and 12 of 44 of Ir, against 4% of all others.", "We haven't compared a gradient at Tl with measurement, so the known error doesn't cover it.", "The gradients are those of the magnetic state, whose order, uneven filling of the orbitals or slight distortion can give a site a gradient or an asymmetry that the structure's symmetry forbids. Where it makes a site's atoms differ, the largest is given. An NQR line leaves out the hyperfine field of that order, which would split it.", "The remaining notes are on the crystal's structure and ground state.", "r²SCAN+U can choose the wrong magnetic order, or give one to a crystal that really has none."], "caution": "Some of these results are doubtful; see the notes after them.", "structure": {"cell": {"a": 7.426, "c": 17.835}, "sites": [["Tl", "6c", 0, 0, 0.3435], ["Ni", "3a", 0, 0, 0], ["Rh", "9d", 0.5, 0, 0.5], ["F", "18h", 0.1317, 0.8683, 0.9418], ["F", "18h", 0.1305, 0.8695, 0.198]], "relaxed_in": "r²SCAN+U (U = 2.4 eV on Ni)", "starting_structure": "a calculated one from the Alexandria database"}, "values": {"sites": {"Tl": {"Vzz_1e21_V_per_m2": 0.1, "asymmetry": 0.0}, "Ni": {"Vzz_1e21_V_per_m2": 0.66, "asymmetry": 0.0, "Vzz_axis": "along c", "isotope": "61Ni", "quadrupole_coupling_size_MHz": 2.58, "highest_NQR_line_MHz": 1.29}, "Rh": {"Vzz_1e21_V_per_m2": 4.8, "asymmetry": 0.02}, "F1": {"Vzz_1e21_V_per_m2": 13.6, "asymmetry": 0.53}, "F2": {"Vzz_1e21_V_per_m2": 15.4, "asymmetry": 0.52}}}, "ground_state": {"method": "r²SCAN+U", "program": "our DFT code", "energy_above_hull_meV_per_atom": 51, "magnetic_order": "ferromagnetic"}, "notes_on_the_results": {"notes": ["By Löwdin's projections, Ni's d orbitals hold 8.18 electrons, and dxy + dx²−y² − (dxz + dyz)/2 − dz² is −0.04, with z along the axis of Vzz. These counts move charge from anions to cations, so they compare only between sites with like neighbours, and to about 0.03 electron. A positive imbalance makes Vzz more positive, but uneven p orbitals, which aren't counted, often outweigh it.", "At Tl, Rh, F1 and F2, a coarser mesh of k-points may change the gradient by up to a quarter, or by 0.04 × 10²¹ V/m² where it is small.", "The remaining notes are on the crystal's structure and ground state.", "The electrons with a U may settle in several states, and this is the lowest that a search found in this cell.", "The ground state's Fermi level lies about 0.2 eV above a gap of about 0.9 eV, with 1 electron between them for every 18 atoms.", "The crystal comes out as a metal with its U, which suits insulators: a U favours moments, and an order of charges or orbitals that would open a gap can be missed."]}, "run_times": {"this_property": ["Our DFT code, r²SCAN+U single point with electric field gradients, 2 runs (18 atoms, spin-polarised): 24 s (7×7×7 k-mesh) and 1.9 min (9×9×9 k-mesh) on 16 vCPUs.", "Our DFT code, r²SCAN+U single point (18 atoms, 400 k-points, spin-polarised): 94 s on 16 vCPUs (Intel Xeon).", "Together these used 61 vCPU-minutes."]}}